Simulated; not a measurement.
{"formula": "Fe2TiO4", "space_group": "C2/c", "property": "a calculation that gave no result", "of": {"calculation": "magnetocrystalline anisotropy", "settings": {"functional": "r2SCAN", "self-consistent": false}}, "method": {"name": "magnetocrystalline anisotropy, for the crystal as relaxed in r²SCAN+U (U = 2.5 eV on Fe and 1.4 eV on Ti)", "program": "dft"}, "notes": ["The remaining notes are on the crystal's structure and ground state.", "In our tests on oxides, the gap in r²SCAN with a U missed measured ones by 0.5 eV on average, and was about as often too wide as too narrow.", "r²SCAN+U can choose the wrong magnetic order, or give one to a crystal that really has none."], "caution": "The crystal's structure or ground state is in some doubt; see the notes after the results.", "structure": {"cell": {"a": 8.281, "b": 8.905, "c": 5.901, "beta": 133.9}, "sites": [["Fe", "4a", 0, 0, 0], ["Fe", "4e", 0, 0.3873, 0.25], ["Ti", "4c", 0.25, 0.25, 0], ["O", "8f", 0.0048, 0.2482, 0.53], ["O", "8f", 0.2435, 0.0313, 1.0011]], "relaxed_in": "r²SCAN+U (U = 2.5 eV on Fe and 1.4 eV on Ti)", "starting_structure": "a calculated one from the Materials Project"}, "ground_state": {"method": "r²SCAN+U", "program": "dft", "energy_above_hull_meV_per_atom": 20, "magnetic_order": "ferrimagnetic"}, "notes_on_the_results": {"notes": ["The anisotropy is not settled, since the spins' response to spin–orbit coupling comes out unstable. An unstable response may be the method's fault, or the calculated collinear order may be no minimum.", "The remaining notes are on the crystal's structure and ground state.", "Another structure of this formula, one built by analogy with a form of Mn₂TiO₄, in space group P4_3, lies 15 meV per atom below the crystal.", "Another structure of this formula, in space group C2/m, lies 9 meV per atom below the crystal.", "The lowest calculated mixture of competing phases rests on the fitted energy of Fe, with which that metal's compounds are usually off by 0.1 eV for each of its atoms, and seldom by over 0.3. Alloys and other metal-rich compounds of Fe are left out in r²SCAN+U, and one of them might lower the mixture."]}, "run_times": {"this_calculation": ["r²SCAN single point with force-theorem magnetic anisotropy, stopped by an error, 3 runs (14 atoms, 5×5×5 k-mesh, spin-polarised): 31 s to 1.9 min each on 16 vCPUs (AMD EPYC), summing to 3.1 min."]}}